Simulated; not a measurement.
{"material": "amorphous SiO₂/largely crystalline HfO₂ with an oxide layer of 75% Sc and 25% Zr", "family": "dipole layers between amorphous silica and largely crystalline hafnia", "design": {"dopant": "Sc", "codopant": "Zr", "share": 25}, "added_cations_1e14_per_cm2": {"Sc": 5.44, "Zr": 1.81}, "method": "Learned potentials made this structure. NEP89 quenched the two films, and PET-MAD relaxed them, and then, with every mass set to 25 u, melted the middle of the stack at 5000 K, held it at 3200 K for 4.5 ps, cooled it to 1400 K in 9 ps and then to 100 K, and relaxed it. r²SCAN at 500 eV (PAW, Γ point, dipole correction) then relaxed it for up to 12 steps, towards 0.12 eV/Å. Atoms tagged 0 stayed where the potentials put them, and those tagged 2 moved as one body. The undoped stacks' and crystalline oxides' values were calculated beforehand in the DFT code, with the same PAW files. A threshold shift is the vacuum step of a blank, which is the same stack with a layer of HfO₂, less this stack's.", "check_against_measurements": "This method missed its check: for six elements, differences between mean shifts were 0.32 V off, where 0.25 was allowed and predicting no change gives 0.44. That supports a large change's direction, and not its size. The other quantities are unchecked. Measured with Sc alone, in other stacks: −0.05 V for a whole film of its oxide, with fixed charge taken out (Adachi et al., ECS Transactions 11(4), 157, 2007). No measured shift was compared for Zr.", "limits": "There is no silicon channel, gate metal or fixed charge, and the layer was put at the interface by hand. The potentials have no explicit long-range electrostatics. PET-MAD's energies favour large dipoles more than r²SCAN's do, so it probably exaggerates differences between layers. The slab's free faces can set its gap. The melt's height is fixed by an assumed volume for each oxide, which the added thickness mostly repeats.", "note": "This is one small glass. Its step scatters from glass to glass by 0.6 to 1.2 V, depending on the layer, so only the mean of many is a prediction. A state's shares are as the DFT code divides it among the atoms, and another division would give other shares.", "zero_of_the_shifts": "The blank only adds HfO₂ to HfO₂, which should shift nothing, yet its vacuum step lies 0.26 ± 0.05 V from that of the stack with no layer, for an unknown cause. So the zero of these shifts is unsure by about that much, and those from the blank were mostly more negative than the measured ones. This layer's mean shift is negative from the blank and positive from the stack with no layer, so the calculation doesn't show which way it moves a threshold.", "threshold_shift_of_all_cells_V": {"mean": -0.124, "standard_error": 0.065, "cells": 127, "mean_from_the_stack_with_no_layer": 0.14}, "r2SCAN": {"vacuum_step_hafnia_less_silica_eV": 0.039, "slab_gap_eV": 4.112, "highest_filled_state_shares": {"Si": 0.0, "O": 0.96, "Hf": 0.04, "Sc": 0.0, "Zr": 0.0}, "lowest_empty_state_shares": {"Si": 0.15, "O": 0.6, "Hf": 0.02, "Sc": 0.18, "Zr": 0.04}, "threshold_shift_V": -2.131, "largest_force_left_eV_per_angstrom": 0.119, "dopants": {"Sc": {"effective_coordination_number": 4.64, "oxygen_bond_angstrom": 2.061, "share_of_its_oxygens_on_Si": 0.29, "share_of_its_oxygens_on_Hf": 0.62}, "Zr": {"effective_coordination_number": 5.28, "oxygen_bond_angstrom": 2.088, "share_of_its_oxygens_on_Si": 0.09, "share_of_its_oxygens_on_Hf": 0.64}}, "Si_O_Si_bridges": 45, "oxygens_on_one_Si": 6, "O_O_bonds": 0}, "structure_from_the_learned_potentials": {"cell_angstrom": [10.5, 10.5, 29.0], "elements": "Si O Si Si Si O O O O Si O O Si O O O O O Si O O Si O O Si Si O Si O Si O O O O Si O O Si O Si O O O Si Si O Si Si Si O Si O O O Si O O O O O O O O Si O O O O O Si O O O Hf Hf Hf Hf Hf Hf O Hf O Hf O O O O O Hf Hf O O O O Hf O O O Hf O O O O O Hf O O O O Hf Hf Hf Hf O O O O O O O O Hf O Hf O O O Hf O O O O Hf O O O O Hf O Hf O O Hf O Sc O O Zr Sc O O O O Sc Sc O O Sc Zr O Sc O O O O", "tags": "111101100011101111100011001001100010010001111001001111000110010000110111121221211111212122211222211112121211212212112211112112211122112222221222111111111111111111111", "positions_angstrom": [[8.951, 8.518, 11.833], [9.557, 9.998, 12.142], [6.102, 7.673, 11.773], [2.362, 7.437, 9.624], [8.864, 7.868, 6.449], [10.377, 2.071, 11.961], [1.494, 6.477, 10.63], [5.533, 2.681, 6.787], [7.373, 4.471, 6.147], [2.384, 2.802, 9.002], [2.962, 0.069, 12.441], [9.234, 3.785, 10.346], [5.291, 4.745, 11.933], [10.433, 10.126, 8.678], [4.794, 10.158, 10.508], [8.912, 1.09, 9.966], [8.771, 8.466, 10.233], [3.389, 1.806, 9.858], [7.783, 7.469, 9.45], [9.747, 3.645, 5.498], [7.304, 3.575, 8.591], [9.928, 2.061, 5.878], [1.671, 4.051, 15.974], [9.888, 7.254, 12.186], [4.35, 5.27, 8.907], [6.373, 3.944, 7.297], [2.728, 8.676, 10.584], [0.784, 9.171, 7.665], [3.167, 4.187, 8.787], [0.73, 6.338, 12.067], [0.424, 4.717, 12.129], [6.188, 0.344, 5.768], [8.029, 0.079, 7.613], [1.421, 7.861, 8.351], [0.086, 3.47, 11.139], [2.064, 2.247, 7.539], [4.922, 0.519, 8.121], [6.452, 2.14, 11.798], [10.311, 8.581, 6.528], [8.949, 4.845, 6.28], [3.718, 6.763, 8.986], [1.525, 6.818, 13.379], [7.45, 8.292, 12.478], [8.516, 4.512, 9.131], [4.814, 0.998, 9.651], [1.906, 10.106, 6.982], [2.13, 1.106, 6.406], [9.207, 0.991, 11.563], [5.07, 1.144, 6.62], [5.334, 5.141, 7.638], [3.733, 9.522, 11.542], [4.776, 8.47, 12.356], [6.036, 1.886, 10.218], [8.012, 5.908, 9.745], [7.746, 10.481, 6.008], [3.649, 1.097, 5.822], [9.071, 6.394, 5.774], [5.034, 4.982, 10.341], [4.03, 4.098, 12.733], [9.815, 1.931, 7.507], [0.899, 1.515, 5.407], [5.32, 1.497, 12.703], [9.45, 4.824, 7.836], [9.256, 0.728, 8.446], [8.181, 7.773, 7.934], [7.981, 8.925, 5.568], [5.819, 6.224, 12.473], [8.738, 9.257, 16.068], [8.751, 1.072, 5.29], [2.291, 7.19, 14.775], [6.311, 7.71, 10.157], [1.189, 3.123, 10.016], [8.785, 9.025, 19.388], [7.034, 9.132, 23.28], [5.223, 7.629, 18.274], [8.784, 6.547, 22.182], [5.282, 1.296, 22.179], [3.513, 4.953, 19.519], [5.282, 6.545, 22.183], [3.523, 8.943, 17.851], [7.101, 5.024, 19.613], [7.054, 1.113, 18.249], [8.764, 2.363, 18.299], [10.494, 6.476, 18.128], [1.781, 10.426, 23.65], [7.1, 3.779, 17.831], [0.037, 5.139, 21.702], [1.783, 8.975, 19.776], [0.034, 9.134, 23.281], [1.782, 6.546, 22.186], [0.03, 10.388, 21.697], [1.784, 0.952, 20.107], [1.824, 3.811, 19.245], [3.531, 10.383, 21.695], [0.033, 3.882, 23.283], [7.034, 2.409, 21.891], [1.781, 2.732, 23.707], [5.286, 6.343, 19.991], [8.794, 7.926, 17.579], [1.645, 0.97, 16.129], [3.5, 6.396, 18.104], [8.784, 7.983, 23.708], [10.239, 3.816, 17.705], [5.282, 10.424, 23.652], [7.049, 10.113, 19.632], [0.034, 7.664, 21.891], [8.781, 3.731, 19.814], [5.237, 3.843, 19.657], [8.781, 10.425, 23.656], [3.47, 10.278, 19.547], [8.784, 1.296, 22.181], [3.533, 9.132, 23.279], [0.118, 10.269, 19.595], [1.783, 7.986, 23.71], [3.803, 3.654, 17.396], [5.276, 9.06, 19.77], [7.035, 10.382, 21.695], [3.532, 7.658, 21.894], [5.2, 1.094, 19.983], [6.809, 9.089, 17.739], [0.064, 1.267, 18.143], [5.247, 2.328, 18.256], [0.032, 2.416, 21.888], [1.765, 2.674, 17.454], [8.816, 6.198, 20.131], [7.034, 7.659, 21.892], [8.78, 5.174, 23.653], [1.818, 7.64, 18.278], [8.822, 1.028, 20.032], [3.027, 8.639, 14.836], [5.283, 2.732, 23.705], [3.529, 5.131, 21.699], [10.454, 4.998, 19.598], [3.442, 1.211, 18.014], [7.03, 5.133, 21.697], [3.532, 2.409, 21.892], [5.281, 5.173, 23.655], [3.532, 3.88, 23.283], [8.784, 2.733, 23.709], [1.78, 1.298, 22.177], [1.76, 6.286, 20.009], [5.283, 7.983, 23.706], [7.033, 3.88, 23.281], [1.783, 5.175, 23.662], [6.941, 5.43, 16.403], [1.35, 7.005, 16.077], [3.55, 6.156, 14.776], [7.016, 0.096, 16.296], [3.498, 1.985, 12.792], [7.84, 1.456, 12.249], [0.243, 9.088, 17.734], [5.658, 7.066, 16.273], [7.144, 6.53, 18.213], [4.919, 7.937, 14.675], [10.343, 0.153, 16.381], [6.572, 3.746, 12.006], [8.694, 1.4, 16.306], [0.097, 5.361, 16.376], [3.862, 4.144, 15.267], [3.47, 2.184, 14.717], [3.704, 0.436, 15.882], [5.503, 9.742, 15.199], [8.783, 6.22, 16.113], [5.439, 1.439, 16.398], [5.755, 4.38, 15.262]]}, "structure_after_r2SCAN": {"cell_angstrom": [10.5, 10.5, 29.0], "elements": "Si O Si Si Si O O O O Si O O Si O O O O O Si O O Si O O Si Si O Si O Si O O O O Si O O Si O Si O O O Si Si O Si Si Si O Si O O O Si O O O O O O O O Si O O O O O Si O O O Hf Hf Hf Hf Hf Hf O Hf O Hf O O O O O Hf Hf O O O O Hf O O O Hf O O O O O Hf O O O O Hf Hf Hf Hf O O O O O O O O Hf O Hf O O O Hf O O O O Hf O O O O Hf O Hf O O Hf O Sc O O Zr Sc O O O O Sc Sc O O Sc Zr O Sc O O O O", "tags": "111101100011101111100011001001100010010001111001001111000110010000110111121221211111212122211222211112121211212212112211112112211122112222221222111111111111111111111", "positions_angstrom": [[8.978, 8.449, 11.827], [9.571, 9.935, 12.138], [6.119, 7.606, 11.714], [2.335, 7.382, 9.61], [8.864, 7.868, 6.449], [10.375, 2.014, 11.957], [1.427, 6.36, 10.504], [5.533, 2.681, 6.787], [7.373, 4.471, 6.147], [2.384, 2.802, 9.002], [2.951, -0.034, 12.456], [9.24, 3.742, 10.332], [5.313, 4.668, 11.886], [10.433, 10.126, 8.678], [4.698, 10.088, 10.445], [8.913, 1.063, 9.971], [8.821, 8.418, 10.225], [3.407, 1.818, 9.862], [7.816, 7.445, 9.443], [9.747, 3.645, 5.498], [7.304, 3.575, 8.591], [9.928, 2.061, 5.878], [1.732, 3.836, 15.778], [9.902, 7.176, 12.17], [4.35, 5.27, 8.907], [6.373, 3.944, 7.297], [2.656, 8.568, 10.64], [0.784, 9.171, 7.665], [3.167, 4.187, 8.787], [0.74, 6.262, 11.98], [0.437, 4.648, 12.116], [6.188, 0.344, 5.768], [8.029, 0.079, 7.613], [1.421, 7.861, 8.351], [0.08, 3.406, 11.133], [2.064, 2.247, 7.539], [4.922, 0.519, 8.121], [6.46, 2.059, 11.773], [10.311, 8.581, 6.528], [8.949, 4.845, 6.28], [3.718, 6.763, 8.986], [1.653, 6.779, 13.174], [7.464, 8.211, 12.433], [8.525, 4.492, 9.134], [4.804, 0.958, 9.656], [1.906, 10.106, 6.982], [2.13, 1.106, 6.406], [9.209, 0.929, 11.568], [5.07, 1.144, 6.62], [5.334, 5.141, 7.638], [3.701, 9.433, 11.529], [4.785, 8.384, 12.264], [6.08, 1.784, 10.186], [8.039, 5.888, 9.754], [7.746, 10.481, 6.008], [3.649, 1.097, 5.822], [9.071, 6.394, 5.774], [5.09, 4.961, 10.298], [4.027, 3.994, 12.602], [9.815, 1.931, 7.507], [0.899, 1.515, 5.407], [5.295, 1.4, 12.606], [9.45, 4.824, 7.836], [9.256, 0.728, 8.446], [8.181, 7.773, 7.934], [7.981, 8.925, 5.568], [5.833, 6.157, 12.432], [8.81, 8.989, 15.826], [8.751, 1.072, 5.29], [2.364, 7.051, 14.617], [6.334, 7.69, 10.106], [1.173, 3.066, 10.001], [8.851, 8.756, 19.145], [7.093, 8.842, 23.026], [5.29, 7.361, 18.054], [8.843, 6.258, 21.927], [5.34, 1.006, 21.924], [3.57, 4.675, 19.259], [5.341, 6.255, 21.928], [3.592, 8.699, 17.608], [7.158, 4.741, 19.368], [7.119, 0.849, 18.003], [8.825, 2.093, 18.054], [10.556, 6.213, 17.894], [1.84, 10.136, 23.395], [7.147, 3.501, 17.585], [0.096, 4.849, 21.448], [1.849, 8.71, 19.538], [0.092, 8.844, 23.026], [1.841, 6.256, 21.931], [0.088, 10.098, 21.442], [1.845, 0.688, 19.841], [1.864, 3.538, 19.008], [3.589, 10.093, 21.44], [0.092, 3.592, 23.028], [7.092, 2.119, 21.636], [1.839, 2.442, 23.452], [5.339, 6.064, 19.734], [8.855, 7.667, 17.342], [1.69, 0.713, 15.875], [3.558, 6.14, 17.849], [8.843, 7.693, 23.454], [10.282, 3.554, 17.452], [5.341, 10.134, 23.397], [7.116, 9.841, 19.382], [0.092, 7.374, 21.636], [8.837, 3.452, 19.567], [5.3, 3.568, 19.429], [8.839, 10.135, 23.401], [3.53, 10.016, 19.295], [8.843, 1.006, 21.926], [3.592, 8.842, 23.025], [0.183, 10.003, 19.347], [1.841, 7.696, 23.455], [3.856, 3.432, 17.221], [5.344, 8.789, 19.529], [7.093, 10.092, 21.441], [3.591, 7.368, 21.639], [5.258, 0.816, 19.721], [6.881, 8.817, 17.5], [0.13, 1.011, 17.895], [5.317, 2.065, 18.023], [0.091, 2.126, 21.634], [1.803, 2.402, 17.234], [8.876, 5.926, 19.871], [7.092, 7.369, 21.637], [8.838, 4.884, 23.398], [1.876, 7.379, 18.055], [8.886, 0.752, 19.772], [3.109, 8.486, 14.712], [5.342, 2.442, 23.451], [3.588, 4.841, 21.445], [10.505, 4.725, 19.354], [3.48, 0.966, 17.76], [7.089, 4.843, 21.443], [3.59, 2.119, 21.637], [5.339, 4.884, 23.4], [3.59, 3.591, 23.028], [8.843, 2.443, 23.454], [1.839, 1.008, 21.923], [1.823, 6.008, 19.753], [5.342, 7.693, 23.451], [7.092, 3.59, 23.026], [1.841, 4.885, 23.407], [7.025, 5.166, 16.168], [1.38, 6.808, 15.864], [3.592, 5.991, 14.613], [7.084, -0.156, 16.063], [3.462, 1.907, 12.692], [7.841, 1.376, 12.254], [0.304, 8.829, 17.503], [5.751, 6.804, 16.06], [7.212, 6.251, 17.979], [5.0, 7.7, 14.513], [10.403, -0.115, 16.139], [6.591, 3.668, 11.958], [8.762, 1.132, 16.056], [0.152, 5.12, 16.151], [3.895, 3.976, 15.152], [3.494, 2.043, 14.594], [3.738, 0.169, 15.674], [5.6, 9.493, 14.96], [8.852, 5.971, 15.866], [5.483, 1.168, 16.171], [5.798, 4.156, 15.034]]}, "run_times": ["melt and quench of 2 cells with the learned potential PET-MAD, 64 runs (165 atoms): 1,986 to 4,777 s each on 4 vCPUs (AMD EPYC, Intel Xeon).", "r²SCAN relaxation, 128 runs (165 atoms): 116 to 967 s each on 16 vCPUs (AMD EPYC, Intel Xeon).", "HSE06 single point, 4 runs (165 atoms): 430 to 681 s each on 16 vCPUs (AMD EPYC)."]}